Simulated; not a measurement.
{"material": "amorphous Ta₇₀Hf₁₇Ti₁₃ oxide", "nominal_atomic_percent": {"Hf": 5.07, "O": 70.15, "Ta": 20.9, "Ti": 3.88}, "how_its_cells_were_made": "The learned potential PET-MAD-S 1.6 cooled 6 melts of about 100 atoms (starting temperature 4100 to 4500 K) at 89 to 98 K/ps, with its pressure corrected to DFT's, to 45% of their starting temperature, and then to 300 K in a few ps. VASP, in r²SCAN+rVV10 without spin, then relaxed each glass's atoms and volume at 0 K. Springs kept the hot anions from pairing. So fast a quench leaves more disorder than a real glass has, and the composition may really crystallise or unmix.", "cells": 5, "density": {"method": "The volume that VASP's r²SCAN+rVV10 gave after the learned potential's quench.", "known_error": "It was 4% from the measured density (root mean square) in 45 oxide glasses and dense films.", "g_per_cm3": 7.38}, "thermal_conductivity": {"method": "Calculated by the harmonic theory of Allen and Feldman, in r²SCAN+rVV10 without spin, by our plane-wave PAW DFT code. That relaxed each cell's atoms again at its volume, to 0.003 eV/Å, and found its force constants by perturbation theory, at 500 eV and Γ. They were interpolated to 4×4×4 wavevectors, with the long-ranged forces of the Born charges. A mode's diffusivity sums its couplings to the others by the heat flux, and we gave that sum's delta function a Gaussian's standard deviation of 1 to 1.2 meV, which is four spacings of the lower half of the modes. The modes have Bose–Einstein statistics, and the structure is frozen at every temperature. Anharmonicity, the long free paths of sound waves, any electrons' heat and a film's interfaces are left out.", "known_error": "It usually reads low, and it failed its check on films. For about 55 bulk oxide glasses at room temperature, it gave a median 0.8 of the measured value, and 0.65 to 1.1 for eight in ten. About a quarter of those were measured as diffusivities, which we multiplied by our own heat capacities. For 19 oxide and nitride films the median was 0.8 too, but that range was 0.5 to 1.6, and it predicted the changes between one laboratory's films no better than assuming none. In–Zn and In–Ga–Zn oxides read 0.45 to 0.75, and no oxide of Hf or Zr could be checked. Other temperatures are nearly unchecked, and the cold values can be much lower still, as Si₃N₄'s was at 100 K.", "numerical_tests": "In tests on three to fourteen oxide cells each, other k-points, a higher cutoff or HSE06 moved the value at 300 K by under 2%. Twice the atoms moved Al₂O₃'s by 2%, and SiO₂'s by −1 ± 8%. VASP's force constants, with our own sum, agreed within 3% in two cells.", "cautions": ["Some of these results are doubtful; see the notes after them."], "at_300_k_w_per_m_k": 0.697, "its_standard_error_over_the_cells": 0.02, "by_cell_at_300_k_w_per_m_k": {"1": 0.655, "2": 0.721, "3": 0.679, "4": 0.742, "5": 0.687}, "thermal_diffusivity_at_300_k_mm2_per_s": 0.308, "by_temperature_w_per_m_k": {"100 K": 0.359, "150 K": 0.484, "200 K": 0.576, "250 K": 0.645, "300 K": 0.697, "400 K": 0.765, "500 K": 0.806, "600 K": 0.831}, "notes_on_the_results": {"cautions": ["In cells 1 and 2, some interpolated modes away from Γ are imaginary, and are left out."]}}, "minimum_thermal_conductivity": {"method": "Cahill and Pohl's formula, for comparison, with the speeds of sound from Voigt's averages of VASP's r²SCAN+rVV10 elastic constants. For those a learned potential proposed how the ions follow a strain.", "known_error": "For about 75 oxides and nitrides, the value at 300 K was a median 1.0 times the measured one, and 0.7 to 1.6 for eight in ten. Such cells' Young's moduli average about a fifth under the measured ones, so the speeds are probably a tenth low.", "longitudinal_and_transverse_speeds_km_per_s": [4.06, 2.28], "at_300_k_w_per_m_k": 0.79, "at_high_temperature_w_per_m_k": 0.85}, "thermodynamics": {"method": "Our harmonic sums over the same r²SCAN+rVV10 modes of our DFT code, at constant volume.", "known_error": "They weren't checked against measurements. They leave out anharmonicity, expansion, the glass transition and the configurational entropy.", "heat_capacity_j_per_g_k": {"100 K": 0.132, "150 K": 0.194, "200 K": 0.242, "250 K": 0.279, "300 K": 0.307, "400 K": 0.343, "500 K": 0.365, "600 K": 0.378}, "vibrational_entropy_at_300_k_j_per_k_and_mole_of_atoms": 20.1, "zero_point_energy_mev_per_atom": 71.5}, "vibrations": {"method": "Our sums over the same harmonic r²SCAN+rVV10 modes and Allen–Feldman diffusivities of our DFT code, with the cells pooled. A participation ratio is 1 where all atoms share a mode's energy equally.", "known_error": "They weren't checked against measurements. In four cells of various glasses, VASP's wavenumbers agreed within about 5 cm⁻¹ (root mean square). So small a cell describes the lowest band poorly, and overstates a localised mode's participation ratio.", "columns": ["per cent of the modes", "their mean diffusivity in mm²/s", "per cent of the conductivity at 300 K", "their mean participation ratio at Γ", "per cent of the infrared intensity at Γ, by the Born charges of every cell"], "by_wavenumber_per_cm": {"0 to 100": [10.9, 0.505, 23.9, 0.25, 0.6], "100 to 200": [17.7, 0.323, 24.1, 0.35, 4.7], "200 to 300": [15.8, 0.29, 17.9, 0.38, 12.0], "300 to 400": [13.9, 0.265, 12.9, 0.35, 13.9], "400 to 500": [12.2, 0.212, 7.9, 0.27, 14.4], "500 to 600": [8.2, 0.199, 4.2, 0.19, 15.5], "600 to 700": [8.3, 0.235, 4.0, 0.21, 21.5], "700 to 800": [4.7, 0.283, 2.2, 0.21, 10.1], "800 to 900": [4.2, 0.371, 2.0, 0.22, 4.9], "900 to 1000": [3.8, 0.199, 0.8, 0.13, 2.2], "1000 to 1100": [0.4, 0.07, 0.0, 0.09, 0.2]}}, "dielectric_response": {"method": "Perturbation theory in r²SCAN+rVV10 by our DFT code, on a shifted 2×2×2 mesh, with the ions' part from the harmonic modes at Γ. One soft mode can dominate that part in a cell, so these are medians over every cell.", "known_error": "These weren't themselves checked against measurements. In 356 oxide cells both constants were a median 2% above those of a method in VASP, whose static constant erred by about 25% against measured oxides. That one was 1.6 to 1.8 times too high for five of nine films with much La or Zr, and only 0.4 to 0.6 of the four highest measured constants, those of Nb₂O₅, SrTa₂O₆, LaLuO₃ and a bismuth borate.", "electronic_dielectric_constant": 4.3, "static_dielectric_constant": 19.3, "mean_born_charges_e": {"Hf": 5.41, "O": -2.49, "Ta": 6.09, "Ti": 4.78}}, "notes_on_the_results": {"remarks": ["One melt gave no relaxation. The relaxation stalled."]}, "run_times": ["r²SCAN+rVV10 relaxation, perturbation theory with a field and Allen–Feldman sums in our DFT code, 5 runs (97 to 104 atoms): 679 to 1,356 s each on 16 vCPUs (AMD EPYC)."]}